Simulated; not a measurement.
{"material": "amorphous SiO₂/largely crystalline HfO₂ with an oxide layer of 50% Sn and 50% Sr", "family": "dipole layers between amorphous silica and largely crystalline hafnia", "design": {"dopant": "Sr", "codopant": "Sn", "share": 50}, "added_cations_1e14_per_cm2": {"Sn": 3.63, "Sr": 3.63}, "method": "Learned potentials made this structure. NEP89 quenched the two films, and PET-MAD relaxed them, and then, with every mass set to 25 u, melted the middle of the stack at 5000 K, held it at 3200 K for 4.5 ps, cooled it to 1400 K in 9 ps and then to 100 K, and relaxed it. r²SCAN at 500 eV (PAW, Γ point, dipole correction) then relaxed it for up to 12 steps, towards 0.12 eV/Å. Atoms tagged 0 stayed where the potentials put them, and those tagged 2 moved as one body. The undoped stacks' and crystalline oxides' values were calculated beforehand in the DFT code, with the same PAW files. A threshold shift is the vacuum step of a blank, which is the same stack with a layer of HfO₂, less this stack's.", "check_against_measurements": "This method missed its check: for six elements, differences between mean shifts were 0.32 V off, where 0.25 was allowed and predicting no change gives 0.44. That supports a large change's direction, and not its size. The other quantities are unchecked. No measured shift was compared for Sn. Measured with Sr alone, in other stacks: the most negative of five caps of unknown dose (Kirsch et al., Applied Physics Letters, 2008), whose shifts were 0.25 to 0.6 V in size (Sivasubramani et al., VLSI Symposium 2007).", "limits": "There is no silicon channel, gate metal or fixed charge, and the layer was put at the interface by hand. The potentials have no explicit long-range electrostatics. PET-MAD's energies favour large dipoles more than r²SCAN's do, so it probably exaggerates differences between layers. The slab's free faces can set its gap. The melt's height is fixed by an assumed volume for each oxide, which the added thickness mostly repeats.", "note": "This is one small glass. Its step scatters from glass to glass by 0.6 to 1.2 V, depending on the layer, so only the mean of many is a prediction. A state's shares are as the DFT code divides it among the atoms, and another division would give other shares.", "zero_of_the_shifts": "The blank only adds HfO₂ to HfO₂, which should shift nothing, yet its vacuum step lies 0.26 ± 0.05 V from that of the stack with no layer, for an unknown cause. So the zero of these shifts is unsure by about that much, and those from the blank were mostly more negative than the measured ones.", "threshold_shift_of_all_cells_V": {"mean": -0.624, "standard_error": 0.077, "cells": 123, "mean_from_the_stack_with_no_layer": -0.378}, "r2SCAN": {"vacuum_step_hafnia_less_silica_eV": -0.46, "slab_gap_eV": 2.495, "highest_filled_state_shares": {"Si": 0.0, "O": 0.95, "Hf": 0.04, "Sr": 0.0, "Sn": 0.0}, "lowest_empty_state_shares": {"Si": 0.05, "O": 0.58, "Hf": 0.01, "Sr": 0.01, "Sn": 0.34}, "threshold_shift_V": -1.381, "largest_force_left_eV_per_angstrom": 0.067, "dopants": {"Sn": {"effective_coordination_number": 4.88, "oxygen_bond_angstrom": 2.013, "share_of_its_oxygens_on_Si": 0.37, "share_of_its_oxygens_on_Hf": 0.58}, "Sr": {"effective_coordination_number": 5.67, "oxygen_bond_angstrom": 2.522, "share_of_its_oxygens_on_Si": 0.48, "share_of_its_oxygens_on_Hf": 0.52}}, "Si_O_Si_bridges": 42, "oxygens_on_one_Si": 12, "O_O_bonds": 0}, "structure_from_the_learned_potentials": {"cell_angstrom": [10.5, 10.5, 29.0], "elements": "Si O O O O Si Si O O O Si O Si O O Si Si O Si Si O O O O O O O Si O O Si O O O O O O O Si O Si Si O O Si O Si O O O O Si O O O O Si O O O Si O O Si O O Si O O Si Si Si O O O O Hf O O Hf Hf O O O O O Hf O O O O O Hf O O O Hf O O O O O O Hf O O Hf Hf Hf O O O O O Hf O O Hf Hf Hf O O Hf O O Hf O O O O Hf Hf O O Hf O Hf O Hf Hf O Hf Hf O Sr O Sn O O O Sr Sn O O O Sr O Sn Sr O O Sn O O", "tags": "11111010010010001101010101001101001111001001101010010010000111100101101111211121121112111212112221221111212212122111111222222121212211222212222211111111111111111111", "positions_angstrom": [[0.474, 1.616, 13.499], [6.544, 7.498, 13.966], [3.827, 7.794, 11.997], [8.311, 8.281, 10.034], [3.6, 4.747, 14.441], [1.683, 9.349, 5.81], [9.111, 7.008, 9.445], [3.358, 4.165, 8.405], [4.925, 0.256, 5.567], [9.669, 6.249, 10.777], [9.61, 0.079, 5.994], [5.833, 0.377, 8.034], [4.718, 2.039, 11.02], [0.012, 7.313, 8.686], [5.95, 8.423, 5.238], [5.747, 9.278, 8.304], [7.678, 1.977, 9.842], [5.014, 2.436, 17.775], [7.364, 8.308, 6.082], [8.247, 9.568, 11.037], [2.105, 6.207, 7.653], [4.44, 3.204, 12.228], [8.967, 1.576, 5.816], [1.165, 0.774, 12.245], [4.511, 8.769, 7.358], [5.368, 8.643, 9.78], [7.072, 8.589, 7.665], [4.584, 9.181, 5.764], [7.886, 0.396, 10.207], [1.834, 8.655, 13.747], [1.116, 0.447, 8.115], [4.668, 0.634, 11.715], [8.209, 4.13, 6.506], [3.106, 8.949, 5.086], [8.334, 4.786, 12.658], [6.016, 4.429, 13.998], [6.166, 2.414, 10.239], [7.296, 9.342, 12.311], [8.014, 2.541, 6.738], [8.266, 6.064, 8.406], [9.211, 3.568, 12.105], [0.682, 6.831, 7.281], [0.907, 7.991, 6.203], [1.662, 8.839, 11.164], [7.029, 9.105, 13.917], [1.533, 2.036, 8.1], [0.741, 10.156, 11.152], [8.243, 2.182, 8.31], [1.473, 5.15, 9.97], [2.145, 10.183, 7.121], [6.48, 2.259, 6.33], [2.23, 7.911, 12.338], [10.131, 0.107, 7.551], [10.202, 5.732, 6.625], [9.76, 9.721, 11.64], [7.892, 6.78, 5.913], [8.597, 5.654, 6.856], [3.987, 2.076, 7.14], [8.492, 9.428, 5.674], [0.215, 4.239, 12.001], [4.583, 3.62, 13.843], [3.746, 6.487, 9.709], [9.553, 2.374, 13.152], [5.31, 1.259, 6.771], [0.48, 10.253, 5.116], [3.582, 2.097, 9.813], [3.064, 2.584, 8.338], [0.945, 0.142, 9.668], [5.962, 6.455, 11.19], [2.675, 5.5, 8.973], [4.739, 7.379, 10.643], [0.576, 5.59, 11.204], [7.255, 7.806, 20.086], [8.44, 9.285, 14.74], [1.987, 9.193, 22.1], [7.38, 1.341, 16.223], [7.224, 9.128, 18.669], [0.2, 7.754, 19.922], [8.985, 9.193, 22.098], [3.691, 9.357, 18.393], [2.05, 6.706, 19.76], [3.737, 8.867, 23.912], [9.027, 5.154, 18.367], [8.9, 7.785, 17.99], [0.172, 0.024, 20.22], [1.982, 1.22, 21.898], [9.238, 0.841, 16.439], [3.895, 10.129, 16.475], [3.759, 5.308, 20.279], [5.486, 3.942, 22.098], [7.244, 10.49, 20.27], [8.987, 3.945, 22.102], [8.931, 6.507, 19.841], [3.815, 0.045, 20.126], [3.736, 1.174, 23.853], [0.235, 6.426, 23.863], [3.738, 10.306, 22.382], [5.735, 0.028, 18.219], [7.236, 6.425, 23.858], [1.987, 3.945, 22.097], [2.059, 2.816, 18.207], [7.29, 2.455, 19.576], [5.611, 7.972, 18.044], [5.538, 1.432, 19.739], [0.239, 3.615, 23.912], [9.617, 2.34, 17.644], [5.486, 7.721, 23.488], [0.235, 10.308, 22.383], [5.36, 0.961, 16.253], [7.235, 3.615, 23.914], [0.183, 2.58, 19.956], [0.235, 8.869, 23.912], [8.984, 1.221, 21.902], [3.815, 2.57, 20.095], [5.491, 6.556, 19.732], [3.812, 7.811, 19.876], [2.105, 5.309, 18.295], [9.003, 1.435, 19.773], [0.377, 4.061, 18.421], [8.985, 7.721, 23.489], [8.987, 6.472, 21.904], [3.737, 6.425, 23.86], [5.485, 2.47, 23.488], [5.484, 1.22, 21.902], [0.236, 1.175, 23.855], [1.986, 1.478, 19.795], [7.234, 8.866, 23.913], [1.451, 6.471, 12.276], [5.484, 6.468, 21.905], [10.496, 9.591, 16.57], [8.986, 2.47, 23.488], [1.985, 7.722, 23.492], [0.073, 4.761, 16.48], [0.279, 5.265, 20.212], [0.236, 5.06, 22.389], [5.487, 9.192, 22.096], [3.737, 5.059, 22.387], [7.237, 1.174, 23.859], [0.357, 9.232, 18.56], [7.236, 5.057, 22.386], [1.985, 6.472, 21.907], [1.986, 2.47, 23.484], [7.237, 10.308, 22.385], [3.736, 3.616, 23.912], [5.214, 6.492, 15.944], [7.446, 5.739, 16.035], [6.728, 5.842, 12.884], [5.896, 10.004, 14.621], [7.174, 5.351, 20.271], [8.685, 2.914, 10.738], [7.189, 3.747, 17.498], [9.22, 6.256, 16.552], [4.708, 2.247, 14.775], [5.153, 5.25, 18.081], [1.635, 2.459, 14.12], [3.52, 0.31, 13.656], [2.028, 8.085, 18.136], [3.704, 3.96, 18.618], [1.282, 4.805, 14.442], [10.422, 0.506, 14.578], [8.876, 10.432, 18.265], [10.468, 8.932, 14.706], [10.279, 7.002, 14.979], [1.936, 0.056, 18.402]]}, "structure_after_r2SCAN": {"cell_angstrom": [10.5, 10.5, 29.0], "elements": "Si O O O O Si Si O O O Si O Si O O Si Si O Si Si O O O O O O O Si O O Si O O O O O O O Si O Si Si O O Si O Si O O O O Si O O O O Si O O O Si O O Si O O Si O O Si Si Si O O O O Hf O O Hf Hf O O O O O Hf O O O O O Hf O O O Hf O O O O O O Hf O O Hf Hf Hf O O O O O Hf O O Hf Hf Hf O O Hf O O Hf O O O O Hf Hf O O Hf O Hf O Hf Hf O Hf Hf O Sr O Sn O O O Sr Sn O O O Sr O Sn Sr O O Sn O O", "tags": "11111010010010001101010101001101001111001001101010010010000111100101101111211121121112111212112221221111212212122111111222222121212211222212222211111111111111111111", "positions_angstrom": [[0.641, 1.262, 13.46], [6.702, 7.126, 13.823], [3.938, 7.682, 11.964], [8.312, 8.173, 10.003], [3.899, 4.35, 14.506], [1.683, 9.349, 5.81], [9.149, 6.93, 9.459], [3.358, 4.165, 8.405], [4.925, 0.256, 5.567], [9.707, 6.143, 10.785], [9.61, 0.079, 5.994], [5.833, 0.377, 8.034], [4.736, 1.828, 10.938], [0.012, 7.313, 8.686], [5.95, 8.423, 5.238], [5.747, 9.278, 8.304], [7.693, 1.858, 9.828], [5.289, 1.873, 17.626], [7.364, 8.308, 6.082], [8.304, 9.458, 10.98], [2.105, 6.207, 7.653], [4.364, 2.866, 12.202], [8.967, 1.576, 5.816], [1.358, 0.482, 12.182], [4.511, 8.769, 7.358], [5.422, 8.551, 9.753], [7.072, 8.589, 7.665], [4.584, 9.181, 5.764], [7.874, 0.262, 10.142], [1.95, 8.39, 13.628], [1.116, 0.447, 8.115], [4.738, 0.362, 11.495], [8.209, 4.13, 6.506], [3.106, 8.949, 5.086], [8.568, 4.58, 12.644], [6.231, 3.95, 13.662], [6.191, 2.313, 10.231], [7.415, 9.138, 12.266], [8.014, 2.541, 6.738], [8.266, 6.064, 8.406], [9.374, 3.309, 12.094], [0.682, 6.831, 7.281], [0.907, 7.991, 6.203], [1.672, 8.548, 11.038], [7.191, 8.719, 13.826], [1.533, 2.036, 8.1], [0.848, 9.934, 11.07], [8.243, 2.182, 8.31], [1.419, 5.075, 9.85], [2.145, 10.183, 7.121], [6.48, 2.259, 6.33], [2.327, 7.678, 12.218], [10.131, 0.107, 7.551], [10.202, 5.732, 6.625], [9.832, 9.618, 11.512], [7.892, 6.78, 5.913], [8.597, 5.654, 6.856], [3.987, 2.076, 7.14], [8.492, 9.428, 5.674], [0.353, 3.998, 11.877], [4.767, 3.205, 13.777], [3.755, 6.432, 9.728], [9.773, 2.117, 13.11], [5.31, 1.259, 6.771], [0.48, 10.253, 5.116], [3.593, 2.022, 9.767], [3.064, 2.584, 8.338], [1.072, 0.022, 9.631], [6.037, 6.282, 11.108], [2.675, 5.5, 8.973], [4.841, 7.272, 10.608], [0.603, 5.416, 11.161], [7.537, 7.152, 19.832], [8.592, 8.821, 14.671], [2.275, 8.486, 21.868], [7.593, 0.868, 16.051], [7.501, 8.513, 18.441], [0.471, 7.098, 19.682], [9.274, 8.486, 21.867], [3.961, 8.721, 18.187], [2.32, 6.056, 19.536], [4.025, 8.159, 23.681], [9.314, 4.58, 18.117], [9.185, 7.217, 17.739], [0.423, -0.642, 19.997], [2.271, 0.513, 21.667], [9.434, 0.328, 16.264], [4.122, 9.591, 16.316], [4.04, 4.634, 20.057], [5.774, 3.234, 21.867], [7.516, 9.816, 20.051], [9.275, 3.237, 21.87], [9.209, 5.877, 19.622], [4.138, -0.627, 19.904], [4.024, 0.466, 23.621], [0.523, 5.719, 23.632], [4.026, 9.598, 22.15], [6.045, -0.556, 17.978], [7.524, 5.717, 23.626], [2.275, 3.237, 21.866], [2.339, 2.188, 17.99], [7.571, 1.801, 19.391], [5.858, 7.389, 17.843], [5.812, 0.789, 19.548], [0.527, 2.908, 23.68], [9.874, 1.825, 17.402], [5.774, 7.013, 23.257], [0.523, 9.6, 22.152], [5.582, 0.435, 16.108], [7.523, 2.908, 23.682], [0.458, 1.929, 19.711], [0.523, 8.161, 23.68], [9.272, 0.514, 21.67], [4.08, 1.912, 19.897], [5.775, 5.916, 19.528], [4.076, 7.137, 19.66], [2.402, 4.684, 18.048], [9.278, 0.792, 19.593], [0.656, 3.446, 18.17], [9.274, 7.014, 23.258], [9.275, 5.765, 21.673], [4.026, 5.717, 23.629], [5.774, 1.762, 23.256], [5.772, 0.512, 21.671], [0.524, 0.467, 23.623], [2.256, 0.852, 19.586], [7.522, 8.159, 23.681], [1.598, 6.215, 12.186], [5.772, 5.76, 21.673], [10.813, 9.118, 16.371], [9.274, 1.762, 23.256], [2.273, 7.014, 23.261], [0.35, 4.243, 16.238], [0.567, 4.595, 19.966], [0.525, 4.352, 22.158], [5.775, 8.484, 21.865], [4.025, 4.351, 22.156], [7.525, 0.466, 23.628], [0.632, 8.602, 18.338], [7.525, 4.349, 22.155], [2.273, 5.765, 21.676], [2.274, 1.762, 23.253], [7.526, 9.6, 22.154], [4.024, 2.908, 23.681], [5.434, 5.954, 15.833], [7.674, 5.184, 15.802], [6.875, 5.506, 12.723], [6.051, 9.604, 14.496], [7.464, 4.682, 20.028], [8.742, 2.692, 10.76], [7.463, 3.176, 17.351], [9.454, 5.682, 16.313], [4.931, 1.821, 14.655], [5.435, 4.643, 17.89], [1.816, 2.037, 14.139], [3.686, -0.036, 13.518], [2.3, 7.453, 17.909], [3.978, 3.33, 18.416], [1.587, 4.419, 14.274], [10.499, 0.078, 14.388], [9.121, 9.856, 18.044], [10.611, 8.471, 14.557], [10.467, 6.534, 14.761], [2.216, -0.584, 18.232]]}, "run_times": ["melt and quench of 2 cells with the learned potential PET-MAD, 64 runs (164 atoms): 2,154 to 6,388 s each on 4 vCPUs (AMD EPYC, Intel Xeon).", "r²SCAN relaxation, 127 runs (164 atoms): 113 to 1,072 s each on 16 vCPUs (AMD EPYC, Intel Xeon).", "HSE06 single point, 3 runs (164 atoms): 432 to 1,224 s each on 16 vCPUs (AMD EPYC, Intel Xeon)."]}